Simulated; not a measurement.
{"formula": "Ba2MnPoO6", "space_group": "Fm-3m", "property": "magnetocrystalline anisotropy and orbital moments", "method": {"name": "r²SCAN with spin–orbit coupling, in the projected form, by second variation", "program": "dft", "known_error": "On insulators with first-row d³ or high-spin d⁵ ions in our tests, it missed the measured anisotropy by up to 0.35 meV per magnetic atom. On eight of those in the DFT code, second variation missed by up to 0.13 meV, which was half of that crystal's measured value, and gave the wrong sign for one with a tiny anisotropy. r²SCAN has no unique form for spins that can tilt. On 60 random magnets with small cells, in the DFT code but with older PAW data and coarser k-meshes, the spin–orbit part in its multicollinear form, which we trust less, differed from the projected form's by a median of 21%, and had the other sign for 6. In the projected form, second variation came within 10% of self-consistent runs for 56 of the 58 of those that had both."}, "notes": ["These values belong to the calculated collinear order, which may well not be the real one, and another order would have others.", "Spin–orbit coupling is added to the collinear state by second variation. In r²SCAN the spin moments within atomic spheres are Mn ±2.67 μB. This calculation leaves out the U, so its moments and gap differ from the ground state's. Without spin–orbit coupling, and on a rough k-mesh, the gap is about 0.9 eV.", "With so heavy an element, second variation can be a third off a self-consistent result.", "None of the insulators with first-row d³ or high-spin d⁵ ions that we set against measurement had a measured anisotropy over 0.3 meV per magnetic atom. Where the calculated one was larger, PBE and r²SCAN have differed by as much as a factor of two or three.", "The anisotropy is for 0 K, and includes the dipolar energy. We haven't tested the orbital moments against measurements.", "The remaining notes are on the crystal's structure and ground state.", "Nearly all the compounds of Po from which the hull is built are copies of like elements' compounds, so a missing competing phase is likelier than usual.", "A non-collinear magnetic order, of which none was calculated, may be lower.", "The ground state's two gaps alone don't show whether spin–orbit coupling has inverted the bands.", "Without spin–orbit coupling, the gap in r²SCAN+U of a compound of Pb, Bi or Po can be far wider than the real one, as it is in PbTe and Bi₂Te₃.", "With spin–orbit coupling a gap in r²SCAN+U is usually too narrow, unless the bands are inverted, so it needn't be nearer the real one than the gap without.", "r²SCAN+U can choose the wrong magnetic order, or give one to a crystal that really has none."], "caution": "The crystal's structure or ground state is in some doubt; see the notes after the results.", "structure": {"cell": {"a": 8.278}, "sites": [["Ba", "8c", 0.25, 0.25, 0.25], ["Mn", "4a", 0, 0, 0], ["Po", "4b", 0.5, 0.5, 0.5], ["O", "24e", 0.2351, 0, 0]], "relaxed_in": "r²SCAN+U (U = 1.7 eV on Mn)", "starting_structure": "a guess, made by putting other elements into another crystal's structure, with its cell estimated from like compounds, by learned potentials and a fit to DFT's volumes"}, "values": {"anisotropy_constant_MJ_per_m3": 0.39, "anisotropy_energy_meV_per_magnetic_atom": 0.35, "easy_axis": "c", "direction_is_clear_of_the_known_error": false, "orbital_moments_μB": {"spins along c": {"Mn": -0.019}, "spins along a": {"Mn": -0.018}}}, "ground_state": {"method": "r²SCAN+U", "program": "dft", "energy_above_hull_meV_per_atom": 26, "magnetic_order": "antiferromagnetic"}, "notes_on_the_results": {"notes": ["In the calculated order, spins are opposed in 2/3 of the Mn–Mn pairs at 5.85 Å and in none at 8.28 Å. The real crystal's pattern can be another.", "The easy axis comes out as c. Spins at right angles to it, along a, cost 0.349 meV per magnetic atom more, so K = 0.394 MJ/m³, to within about 0.030 from the k-points and their smearing. In our tests on insulators semilocal functionals have missed by as much as this K, so which direction is easiest is in some doubt. The order has less symmetry than the crystal, and this is for the domain whose spins are reversed by the shortest step along [011] and kept by that along [110].", "In meV per magnetic atom, the energy along a less that along c is made of +0.359 from spin–orbit coupling in second variation and −0.011 from the dipolar fields between the atoms (without a sample's shape). Half the change in each element's spin–orbit energy is Ba +0.003, Mn +0.030, Po +0.319, O +0.008. That splits what two elements cause together equally between them, and would add up to the first part if second order were exact.", "Orbital moments are means over a site's atoms, projected on orthogonalised (Löwdin) atomic orbitals, in second variation, and positive where parallel to the atom's spin.", "The dipolar part is summed over the spin density of the run without spin–orbit coupling. It leaves out each atom's field on itself, taking an atom to be all the points that lie nearest to it.", "In its projected form, r²SCAN sees the spin density only along the direction that is being tested, so a tilt of the spins away from that direction has no exchange field.", "The finest k-mesh has 512 points, with a smearing of 0.05 eV. The directions are compared by their free energies at that smearing. The PAW data and the cutoff, of 594 eV, are the defaults of the DFT code.", "The remaining notes are on the crystal's structure and ground state.", "In rougher runs, whose k-points may differ, another magnetic order lies only 0.6 meV per Mn below the one that is given, and has a gap in r²SCAN+U that is about 0.5 eV wider."]}, "run_times": {"this_property": ["r²SCAN single point (20 atoms, 64 k-points, spin-polarised): 40 s on 4 vCPUs (Intel Xeon).", "NumPy and SciPy, dipolar sum over the spin density: 36 s on 4 vCPUs (Intel Xeon).", "r²SCAN single point with force-theorem magnetic anisotropy, continued from the converged state, 2 runs (20 atoms, 64 k-points, spin-polarised): 1.8 min and 4.9 min (512-point k-mesh for the non-self-consistent bands) on 4 vCPUs (Intel Xeon).", "Together these used 32 vCPU-minutes."]}}